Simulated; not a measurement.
{"property": "capture of carriers at a defect's level", "host": "bixbyite In₂O₃", "formula": "In2O3", "space_group": "Ia-3", "defect": "Y on a site of In", "symbol": "Y_In", "level": "(+1/0)", "lies_on": "site 2 of In's 2 kinds (6 O at a mean 2.19 Å in the crystal)", "series": ["Capture at the levels of Y_In in bixbyite In₂O₃", "Capture at the (+1/0) level of Y_In in bixbyite In₂O₃, alone and with a neighbouring defect", "Capture at the (+1/0) level of defects on a site of In in bixbyite In₂O₃", "Capture at the (+1/0) level of Y on a cation's site, in several hosts"], "method": "Every value is calculated by DFT, and not measured, in our plane-wave PAW DFT code. Each is under its method's name: the screened hybrid HSE06; DD-r²SCAN, which is r²SCAN with a share of 1/ε∞ = 0.232 of unscreened exact exchange; the middle-range hybrid HISS; or plain r²SCAN, whose gap is too narrow. The cell has 160 sites, on r²SCAN's lattice, with one mean-value k-point and smooth cutoffs centred on 510 eV (HSE06 and HISS) and 540 eV (DD-r²SCAN and r²SCAN). Each charge's start came from a search of many sites, shapes and spins in r²SCAN and HSE06. HSE06 relaxed those starts. To find two states that a downhill path joins, one charge's structure is then given the other charge and relaxed. Each method relaxed both states at those spins, and followed each along the line through the minima, with closed shells kept unpolarised. Lower electronic states were searched for at both minima's structures, and not at the other points. The points take a looser SCF tolerance than the default, which moved a test's energy by under 0.2 meV. Where the carrier leaves its orbital on the defect, the difference of the two curves is extended as a straight line. Levels have Kumagai and Oba's correction (Phys. Rev. B 89, 195205), and count from that method's own band edges. The ions beyond the cell are added, as a second vibration that a point charge displaces, to the relaxation energies, Huang–Rhys factors, light, barriers and cross-sections. Cross-sections follow Alkauskas, Yan and Van de Walle (Phys. Rev. B 90, 075202), on each method's anharmonic curves. All take HSE06's electron–phonon coupling with the bands within 26 meV of the edge, uncorrected for the cell's charge, and a point charge's Sommerfeld factor at HSE06's harmonic mean mass. That analysis is by our own code. There is no spin–orbit coupling, dispersion term, vibrational entropy or narrowing of the gap by vibrations.", "lab_check": {"result": "This kind missed most of the marks that were set before it was compared with measurements. Only its levels passed. The figures are HSE06's, mostly for Si, Ge and GaN, and no gate oxide or silicon nitride was checked.", "levels": "Passed in HSE06 and DD-r²SCAN, and missed in the other two. 55 of 57 were found, and missed by 0.13 eV on average (10% of the gap), and by up to 0.67. DD-r²SCAN's missed by 0.13, HISS's by 0.18 and r²SCAN's by 0.28. Differences within a host missed by 0.14 eV, which is 90% of their mean size, though those over 0.2 eV had the right sign in 93% of pairs. The only three in oxides (Ga₂O₃ and ZnO) were all about 0.4 eV too shallow (34 to 71% of their depth). HSE06's gaps of GaN and AlN are 8% too narrow, and the other hybrids' 5 to 16% too wide. Oxides' gaps may be further off.", "relaxation_energies": "Missed. 20 were too large by 0.17 eV on average (53% of the measured mean), as an offset and not a factor, and the other hybrids' were larger still. In GaN about 0.07 eV of that comes from how the measured ones are defined. Changes within a host were good to 28%, and those over 0.1 eV had the right sign in 96% of pairs. Ten phonon energies were 37% too low, largely as they leave out the ions beyond the cell.", "light": "Missed. All 16 energies were too low, by 0.45 eV on average (17%; DD-r²SCAN's missed by 12% and HISS's by 11%) and by up to 1.3 in ZnO, though changes over 0.2 eV within a host all had the right sign. Ten widths in GaN were within 11% on average, but their order was unreliable.", "cross_sections": "Missed badly. 30 of 44 got a value. The 16 that release under three times their relaxation energy were off by a median factor of 10, and by up to 10⁵. The other 14 were off by a median factor of about 6,000, and by up to 10¹⁰ or more, nearly all too low, as were all 7 at attractive centres.", "barriers": "Missed. The cross-sections' own had a value for only 11, which missed by 0.02 eV on average, or as much as their size. Of the 16 classical barriers on the curves, 8 were under 0.1 eV, and the rest were 0.12 to 2.3 eV. So a high barrier or a small cross-section here doesn't show that the real capture is slow."}, "known_error": "A random sample, of 69 levels of 25 defects, was repeated in HSE06 in a cell about twice as large, at one k-point. In gaps over 2 eV the levels moved by 0.3% of the gap on average, the relaxation energies by 1.5% of their mean and the barriers by 5% of theirs. In narrower gaps those were 1.3%, 7% and 27%, the last mostly in a few cases. Cross-sections typically moved under twofold, but at worst by over 10⁵ (in Ge). By the later, fuller set of those repeats, about one in nine distances between the minima, and one in seven Huang–Rhys factors, moved by 10% or more. Searching 26 crossings in all coordinates changed their barriers by about 20% of their mean, and lowered 5 by over 0.1 eV. In a small cell, VASP's HSE06 repeated 172 sums of the two relaxation energies to 0.3% of their mean in the wider gaps, and to 0.5% in the narrower. In one more it ended in another electronic state, and was 55% higher. A barrier that rests on an extended curve is rough. Searching 47 defects again, with three times the random moves, found a state that was over 0.1 eV lower at 5 of their 154 stable charges (3%), all in oxides.", "definitions": "Q is the mass-weighted distance along the straight line from the higher charge's minimum (x = 0) to the lower's (x = 1). A charge's relaxation energy is its energy at the other's structure above its own minimum. Its phonon energy is from the cell's curvature along Q about that minimum, and its Huang–Rhys factor counts the phonons in its relaxation. A barrier on the curves is the least classical energy at which the two states meet, with the carrier at its band's edge. Tunnelling or a crossing off the line can make a real activation energy far lower, and a repulsive centre's field adds to it. Marcus's is (released − λ)²/4λ, for the mean relaxation energy λ, where the two are within twofold. A capture is inverted if it releases more than the final charge's relaxation energy. Light's energies are vertical ones, between the level and that band's edge. They're given where they lie in the gap and both charges keep the carrier on the defect, and don't show that it glows. A width is at half height, for a Gaussian. It takes one vibration along the line for all those in the cell, and so is narrower than they would give wherever soft and stiff ones both take part. A cross-section is for direct capture by many phonons alone, into one final structure, and is the coefficient over √(3kT/m), with the density-of-states mass. It leaves out capture through excited or hydrogen-like states, other vibrations, Auger capture and light, so a real one can be far larger. The carrier is taken to be in its band, though many oxides trap holes by themselves. A host's atom between the sites, with an empty site beside it, has sometimes just swung aside by about 1 Å, with its bonds whole. A small v is a vacancy.", "notes_with_values_in_HSE06_unless_they_name_another_method": ["In this host HSE06 traps a hole with no defect, about 0.12 eV from its band's edge. So a defect binds one only by as much as its level is deeper than that.", "Some of these results are doubtful; see the notes after them."], "band_gap_eV": {"HSE06": 2.6, "DD-r²SCAN": 3.52, "HISS": 3.55, "r²SCAN": 1.67}, "level_above_valence_band_eV": {"HSE06": 0.17, "DD-r²SCAN": 0.62, "HISS": 0.56}, "distance_between_the_minima_u½Å": {"HSE06": 2.87, "DD-r²SCAN": 3.24, "HISS": 3.44}, "longest_move_of_an_atom_Å": {"HSE06": 0.25, "DD-r²SCAN": 0.28, "HISS": 0.29}, "part_of_each_relaxation_energy_from_ions_beyond_the_cell_eV": 0.22, "states": [{"charge": 1, "net_spin_μB": 1, "structure_in_HSE06": "One Y lies on a 6-fold site of In, with 6 O at 2.20 to 2.30 Å.", "relaxation_is_a_rough_one_from_an_extended_curve_in": "HSE06, DD-r²SCAN and HISS", "relaxation_energy_eV": {"HSE06": 0.82, "DD-r²SCAN": 1.03, "HISS": 1.07}, "phonon_energy_meV": {"HSE06": 24, "DD-r²SCAN": 26, "HISS": 26}, "Huang_Rhys_factor": {"HSE06": 28.0, "DD-r²SCAN": 35.0, "HISS": 35.0}}, {"charge": 0, "net_spin_μB": 0, "structure_in_HSE06": "One Y lies on a 6-fold site of In, with 6 O at 2.20 to 2.30 Å.", "relaxation_energy_eV": {"HSE06": 1.32, "DD-r²SCAN": 1.35, "HISS": 1.46}, "phonon_energy_meV": {"HSE06": 36, "DD-r²SCAN": 33, "HISS": 33}, "Huang_Rhys_factor": {"HSE06": 34.0, "DD-r²SCAN": 37.0, "HISS": 41.0}}], "electron_capture": {"reaction": "Y_In(+1) + e⁻ → Y_In(0)", "centre": "attractive", "energy_released_eV": {"HSE06": 2.44, "DD-r²SCAN": 2.9, "HISS": 2.98}, "Marcus's_barrier_eV": {"HSE06": 0.44, "DD-r²SCAN": 0.61, "HISS": 0.58}, "emitted_light_eV": {"HSE06": 1.11, "DD-r²SCAN": 1.55, "HISS": 1.52}, "its_width_at_0_K_eV": {"HSE06": 0.59, "DD-r²SCAN": 0.53, "HISS": 0.53}, "doubts_on_the_cross_section": "The coupling along the line is very weak, as it is where symmetry forbids it, so other vibrations, or a band just past the edge, may carry the capture. An attractive centre often captures much faster through its hydrogen-like states.", "direct_multiphonon_cross_section_at_300_K_cm²": {"HSE06": 7.7e-21, "DD-r²SCAN": 1.7e-23, "HISS": 1.8e-23}, "its_range_among_the_hybrids_in_decades": 2.7, "in_HSE06": {"coupling_eV_per_u½Å": 0.0003, "coupling_taken_at": "Y_In(+1)", "Sommerfeld_factor_at_300_K": 7.3, "coefficient_at_300_K_cm³_per_s": 1.9e-13, "cross_section_cm²": {"150 K": 2e-21, "450 K": 1.6e-20}, "its_activation_energy_near_300_K_eV": 0.05}}, "hole_capture": {"reaction": "Y_In(0) + h⁺ → Y_In(+1)", "centre": "neutral", "energy_released_eV": {"HSE06": 0.17, "DD-r²SCAN": 0.62, "HISS": 0.56}, "barrier_rests_on_an_extended_curve_in": "HSE06, DD-r²SCAN and HISS", "barrier_on_the_curves_eV": {"DD-r²SCAN": 0.05, "HISS": 0.08}, "Marcus's_barrier_eV": {"HSE06": 0.19, "DD-r²SCAN": 0.07, "HISS": 0.1}, "absorbed_light_that_frees_the_carrier_eV": {"HSE06": 1.49, "DD-r²SCAN": 1.97, "HISS": 2.02}, "direct_multiphonon_cross_section_at_300_K_cm²": {"HSE06": 1.5e-17, "DD-r²SCAN": 9.2e-16, "HISS": 2.7e-16}, "its_range_among_the_hybrids_in_decades": 1.8, "in_HSE06": {"coupling_eV_per_u½Å": 0.0092, "coupling_taken_at": "Y_In(+1)", "Sommerfeld_factor_at_300_K": 1.0, "coefficient_at_300_K_cm³_per_s": 8.1e-11, "cross_section_cm²": {"150 K": 1.1e-18, "450 K": 5e-17}, "its_activation_energy_near_300_K_eV": 0.09}}, "agreement_between_methods": {"the_level_lies": {"in the gap's lower half": "HSE06, DD-r²SCAN and HISS"}, "the_lower_barrier_on_the_curves_is": {"neither, within 0.05 eV or both too high": "HSE06", "the hole's": "DD-r²SCAN and HISS"}, "the_electron's_capture_is": {"inverted": "HSE06, DD-r²SCAN and HISS"}, "the_hole's_capture_is": {"not inverted": "HSE06, DD-r²SCAN and HISS"}, "range_of_λ_among_the_hybrids_as_percent_of_its_mean": 17}, "atoms_in_HSE06": {"orbital_that_takes_the_carrier": "By Löwdin's projections at x = 0.5 and one k-point, which can make like atoms differ, it has 34% on O7 (mostly p) and 33% on O8 (mostly p), and 12% on the half of the atoms that is furthest from the defect.", "bonds_and_near_distances_that_change_most_Å_from_+1_to_0": ["O7–O8 2.48 → 2.95", "In5–O7 2.536 → 2.226", "In4–O8 2.532 → 2.226", "In3–O10 2.162 → 2.221", "In3–O9 2.163 → 2.221", "In1–O7 2.244 → 2.189", "In2–O8 2.243 → 2.189"], "columns": "atom | place at x = 0, in Å from the defect's middle | move to x = 1, in Å | moments at x = 0 and 1, in μB | Bader charges likewise", "nearest_atoms": ["Y1 | 0.00 0.00 0.00 | -0.03 0.00 0.00 | 0.00 0.00 | 2.26 2.26", "O1 | 1.58 -1.00 1.15 | -0.02 0.00 0.00 | 0.00 0.00 | -1.36 -1.36", "O2 | 1.58 1.00 -1.15 | -0.02 0.00 0.00 | 0.00 0.00 | -1.36 -1.36", "O3 | -0.84 1.36 1.59 | 0.01 0.00 0.01 | 0.00 0.00 | -1.35 -1.35", "O4 | -0.84 -1.36 -1.59 | 0.01 0.00 -0.01 | 0.00 0.00 | -1.35 -1.35", "O5 | -1.22 1.50 -1.25 | -0.05 -0.01 0.02 | 0.00 0.00 | -1.35 -1.36", "O6 | -1.22 -1.50 1.25 | -0.05 0.01 -0.01 | 0.00 0.00 | -1.35 -1.36", "In1 | -2.19 0.04 -2.56 | -0.04 -0.03 0.00 | 0.00 0.00 | 1.98 1.97", "In2 | -2.20 -0.04 2.56 | -0.04 0.03 0.00 | 0.00 0.00 | 1.98 1.97", "O7 | -3.47 -0.82 -0.93 | -0.09 -0.14 -0.19 | 0.44 0.00 | -1.07 -1.32", "O8 | -3.47 0.82 0.93 | -0.09 0.14 0.19 | 0.44 0.00 | -1.07 -1.32", "In3 | -5.22 0.00 0.00 | 0.12 0.00 0.00 | -0.01 0.00 | 1.98 1.97", "In4 | -4.80 2.22 2.57 | 0.04 -0.03 -0.04 | 0.00 0.00 | 1.96 1.97", "In5 | -4.80 -2.22 -2.58 | 0.04 0.03 0.04 | 0.00 0.00 | 1.96 1.97", "O9 | -6.29 -1.44 -1.21 | -0.04 0.02 0.02 | 0.01 0.00 | -1.30 -1.31", "O10 | -6.29 1.44 1.21 | -0.04 -0.02 -0.02 | 0.01 0.00 | -1.30 -1.31"]}, "curves_in_HSE06": {"columns": "x | Q in u½Å | the cell's energy in eV above its own minimum, of Y_In(+1) | of Y_In(0). Brackets mark a point that the curve leaves out, as one charge's electrons are changing their state there or before it, and a dash one that wasn't obtained.", "points": ["-1.64 | -4.71 | (2.609) | –", "-1.29 | -3.71 | 1.453 | (5.205)", "-0.91 | -2.62 | 0.641 | 3.982", "-0.52 | -1.50 | 0.186 | 2.507", "0.00 | 0.00 | 0.000 | 1.098", "0.25 | 0.72 | 0.034 | 0.629", "0.50 | 1.44 | 0.120 | 0.287", "0.75 | 2.15 | (0.218) | 0.074", "1.00 | 2.87 | (0.220) | 0.000", "1.35 | 3.87 | (0.371) | 0.161", "1.66 | 4.77 | (0.826) | 0.633", "1.95 | 5.60 | (1.617) | 1.442", "2.23 | 6.40 | (2.809) | 2.654"]}, "host_crystal": {"primitive_cell_Å": ["5.0785 5.0785 5.0785", "5.0785 -5.0785 -5.0785", "-5.0785 5.0785 -5.0785"], "supercell_matrix": [[-1, 1, 0], [-1, -1, -2], [-1, -2, -1]], "nearest_image_Å": 14.4, "means_over_directions_in_r²SCAN": {"optical_permittivity": 4.31, "static_permittivity": 10.5, "mean_longitudinal_optical_phonon_meV": 70}, "masses_of_one_band_and_valley_in_HSE06": {"electron": {"density_of_states": 0.22, "harmonic_mean": 0.22}, "hole": {"density_of_states": 5.0, "harmonic_mean": 4.4}}}, "notes_on_the_results": {"notes_with_values_in_HSE06_unless_they_name_another_method": ["In r²SCAN a carrier spread over the cell on relaxing, so there are no values.", "With no defect, this host traps two holes in HSE06 as an O–O bond, and this level is little deeper than that, if at all. "]}, "run_times": ["HSE06 relaxation and search for lower electronic states in our DFT code, 3 runs (160 atoms): 28 to 32 s each on one H100.", "HSE06 in our DFT code: both charges' relaxations, the points of both curves, and the searches for lower electronic states (160 atoms): 230 s on one H100.", "HSE06 relaxation of the perfect supercell, and band edges in the primitive cell, in our DFT code (160 atoms): 18 s on one H200.", "HSE06 electron–phonon couplings with the band edges in our DFT code (160 atoms): 172 s on one H100.", "DD-r²SCAN in our DFT code: both charges' relaxations, the points of both curves, and the searches for lower electronic states (160 atoms): 351 s on one H100.", "DD-r²SCAN relaxation of the perfect supercell, and band edges in the primitive cell, in our DFT code (160 atoms): 17 s on one H100.", "HISS in our DFT code: both charges' relaxations, the points of both curves, and the searches for lower electronic states (160 atoms): 320 s on one H100.", "HISS relaxation of the perfect supercell, and band edges in the primitive cell, in our DFT code (160 atoms): 38 s on one H200.", "r²SCAN in our DFT code: both charges' relaxations, the points of both curves, and the searches for lower electronic states (160 atoms): 825 s on 32 vCPUs (AMD EPYC 9755).", "r²SCAN relaxation of the perfect supercell, and band edges in the primitive cell, in our DFT code (160 atoms): 28 s on 32 vCPUs (AMD EPYC)."]}